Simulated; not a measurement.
{"formula": "FeTeCl7", "space_group": "P1", "property": "band gap and magnetic moments under pressure", "method": {"name": "r²SCAN+U+rVV10 (U = 2.5 eV on Fe), from cells of slightly less and more volume with the shape and atoms relaxed, at 0 K", "program": "dft", "known_error": "In our tests of r²SCAN on nine mostly stiff crystals without moments, the gap's dE/d ln V was on average 1.0 eV from the measured one and its dE/dP 7 meV per GPa, though a soft crystal's error per GPa can be many times that, and those tests say nothing of a magnet's slopes."}, "notes": ["Its molecules, chains or layers are only weakly bound to one another, so the modulus, and any slope per GPa, is rough.", "The slopes leave out spin–orbit coupling, which can change them.", "The remaining notes are on the crystal's structure and ground state.", "In our tests on five chlorides and bromides, the gap in r²SCAN with a U was up to 1.5 eV too narrow.", "r²SCAN+U+rVV10 can choose the wrong magnetic order, or give one to a crystal that really has none."], "values": {"gap_slope_with_pressure_meV_per_GPa": -148, "gap_slope_with_log_volume_eV": 1.73, "least_direct_gap_slope_with_log_volume_eV": 1.44, "log_moment_slope_with_log_volume": 0.03, "hydrostatic_bulk_modulus_GPa": 11.7}, "structure": {"cell": {"a": 6.449, "b": 8.289, "c": 9.815, "alpha": 85.28, "beta": 77.41, "gamma": 82.4}, "sites": [["Fe", "1a", 0, 0, 0], ["Fe", "1a", 0.2566, 0.4247, 0.4519], ["Te", "1a", 0.4471, 0.3824, 0.9737], ["Te", "1a", 0.6939, 0.8104, 0.4305], ["Cl", "1a", 0.0522, 0.6413, 0.5495], ["Cl", "1a", 0.1559, 0.3737, 0.258], ["Cl", "1a", 0.1544, 0.505, 0.8849], ["Cl", "1a", 0.2255, 0.2166, 0.5987], ["Cl", "1a", 0.3394, 0.0535, 0.9458], ["Cl", "1a", 0.4218, 0.9254, 0.3173], ["Cl", "1a", 0.4807, 0.7998, 0.6539], ["Cl", "1a", 0.5603, 0.6264, 0.0148], ["Cl", "1a", 0.5954, 0.4788, 0.3931], ["Cl", "1a", 0.6764, 0.3549, 0.7568], ["Cl", "1a", 0.7948, 0.2138, 0.1007], ["Cl", "1a", 0.8185, 0.054, 0.4572], ["Cl", "1a", 0.9011, 0.9268, 0.8212], ["Cl", "1a", 0.9942, 0.7914, 0.1598]], "relaxed_in": "r²SCAN+U+rVV10 (U = 2.5 eV on Fe)", "starting_structure": "a measured one from the Crystallography Open Database"}, "ground_state": {"method": "r²SCAN+U+rVV10", "program": "dft", "energy_above_hull_meV_per_atom": 18, "band_gap_eV": 2.54, "band_gap_with_spin_orbit_eV": 2.51, "magnetic_order": "ferrimagnetic"}, "notes_on_the_results": {"notes": ["With 2% less and more volume (steps of 0.02 in ln V), and the shape and atoms relaxed, in the same magnetic order, the pressure changes by +0.25 and −0.21 GPa, which is a bulk modulus of 11.7 GPa. Each 1% of volume changes a by 0.35%, b by 0.32% and c by 0.35%, and the angles too.", "The r²SCAN+U+rVV10 gap changes by −36 meV when squeezed and by +33 meV when stretched, so dE/d ln V is 1.73 eV and dE/dP is −148.5 meV per GPa.", "The least direct gap changes by −30 meV when squeezed and by +28 meV when stretched, so its dE/d ln V is 1.44 eV and its dE/dP is −123.8 meV per GPa.", "The integral of the spin density's size, which is 0.56 μB per atom, changes by −0.05% when squeezed and by +0.05% when stretched, so d ln m/d ln V is 0.03.", "The remaining notes are on the crystal's structure and ground state.", "Its opposed Fe moments are equal, as in an antiferromagnet, and it counts as ferrimagnetic only because no symmetry relates their sites."]}, "run_times": {"this_property": ["r²SCAN+U+rVV10 relaxation in a fixed cell, 11 runs (18 atoms, 90 k-points, spin-polarised): from 35 s (1 step) to 5.0 min (5 steps) on 16 vCPUs, summing to 32 min.", "r²SCAN+U+rVV10 single point with band energies, 3 runs (18 atoms, 90 k-points, bands at 41 k-points, spin-polarised): 51 to 63 s each on 16 vCPUs (Intel Xeon), summing to 2.9 min.", "Together these used 9.2 vCPU-hours."]}}